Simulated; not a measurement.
{"formula": "GeSe2", "space_group": "I-42d", "property": "point defect", "of": {"defect": "V on Ge's site"}, "method": {"name": "r²SCAN+rVV10 supercell at one k-point, searched from several starting structures in PBEsol, corrected for its size, and set against HSE06's band edges, with the energies of the states that are stable or nearly so from a larger supercell of 96 atoms", "program": "VASP 6.6.1, with our DFT code for the band edges and the permittivity, and pydefect 0.10.1 for the correction", "known_error": "Twenty-nine levels of Ti to Cu, nearly all in tetrahedral semiconductors, were 0.2 eV from measured ones on average, but both in gaps of over 3.5 eV were 0.8 too high; formation energies were 0.5 eV off for Schottky and Frenkel pairs, nearly all in halides, and a like calculation of neutral oxygen vacancies was 0.8 eV off; those tests had no larger supercell."}, "notes": ["Charges from +1 to −3 were calculated, in a supercell of 48 atoms whose images lie 11.6 Å apart. There, at one mean-value k-point, away from Γ, VASP relaxed 22 defect structures with PBEsol, and then, with r²SCAN+rVV10, the best at each charge that the defect held. A relaxation stops, often at its first step in the second functional, once it is predicted to gain under 4 meV more in the first or 8 meV in the second, and that gain is counted. One that runs out of steps may have up to 50 meV left. The size correction (after Kumagai and Oba) uses a static permittivity of 9.4 to 10.5 by axis.", "The remaining notes are on the crystal's structure and ground state.", "The gap in r²SCAN+rVV10 is typically 20 to 30% too narrow, by our tests."], "caution": "Some of these results are doubtful; see the notes after them.", "structure": {"cell": {"a": 5.796, "c": 9.631}, "sites": [["Ge", "4a", 0, 0, 0], ["Se", "8d", 0.2475, 0.25, 0.125]], "relaxed_in": "r²SCAN+rVV10", "starting_structure": "a calculated one from the Materials Project"}, "values": {"host_band_gap_eV": 2.37, "stable_charges": [1, 0, -1, -2], "transition_levels": [{"charges": "+1/0", "above_valence_band_eV": 0.4, "below_conduction_band_eV": 1.97}, {"charges": "0/-1", "above_valence_band_eV": 1.31, "below_conduction_band_eV": 1.06}, {"charges": "-1/-2", "above_valence_band_eV": 2.33, "below_conduction_band_eV": 0.04}], "formation_energy_with_fermi_level_at_valence_band_top_eV": {"+1": 0.47, "0": 0.87, "-1": 2.19, "-2": 4.52, "-3": 7.02}, "formation_energy_with_fermi_level_in_mid_gap_eV": 0.87, "growth_for_these_energies": {"favours_the_defect": "most", "chemical_potentials_from_elements_at_0_K_eV": {"V": -2.55, "Ge": -0.89}, "in_equilibrium_with": ["solid V₅Se₈ from the Materials Project", "solid V₂Se₉ from the Materials Project"]}, "unpaired_electrons": {"+1": 0, "0": 1, "-1": 2, "-2": 1}, "capture_of_a_carrier": {"charge_before": -1, "captures": "hole", "zero_phonon_line_eV": 1.31, "relaxation_energy_eV": 0.26, "mean_phonon_energy_meV": 24, "huang_rhys_factor": 10.7, "classical_barrier_to_nonradiative_capture_eV": 1.09, "emission_peak_if_radiative_eV": 1.06, "emission_width_at_300_K_eV": 0.28}}, "ground_state": {"method": "r²SCAN+rVV10", "program": "our DFT code", "energy_above_hull_meV_per_atom": 0, "magnetic_order": "none"}, "notes_on_the_results": {"notes": ["Aligned by the mean electrostatic potential, HSE06's valence-band top lies 0.26 eV below r²SCAN+rVV10's, and its conduction-band bottom 0.30 eV above r²SCAN+rVV10's, whose gap is 1.80 eV with the supercell's settings. Unless it is said below, a deep level stays put while those edges move, so its depth changes by that edge's shift.", "With r²SCAN+rVV10, VASP also relaxed the states that are stable or nearly so in a larger supercell, of 96 atoms whose images lie 15.1 Å apart, and corrected them likewise. That changed their energies by −0.01 eV at +1, −0.02 eV at 0, −0.01 eV at −1, −0.01 eV at −2 and +0.12 eV at −3. The results include those changes, while the structures, the relaxation that follows a capture and any other state's energy are the first cell's. Counting from the valence-band top, the first cell alone gave (+1/0) at 0.41 eV; (0/−1) at 1.30 eV; (−1/−2) at 2.33 eV; (−2/−3) at 2.37 eV.", "At a charge of +1, it has 4 Se at 2.30 Å, where Ge had 4 Se at 2.37 Å. At a charge of 0, with one unpaired electron and 75% of the atoms' spin on one V, it has 4 Se at 2.33 Å, where Ge had 4 Se at 2.37 Å. At a charge of −1, with two unpaired electrons and 87% of the atoms' spin on one V, it has 4 Se at 2.40 Å, where Ge had 4 Se at 2.37 Å. At a charge of −2, with one unpaired electron and 75% of the atoms' spin on one V, it has 5 Se at 2.39 to 2.51 Å, where Ge had 4 Se at 2.37 Å, and lies 0.4 Å off the site, and one Se atom has moved 1.4 Å towards the defect's site.", "At a charge of −1 the defect can capture a hole from the valence-band top, which frees 1.31 eV. The atoms then move, by 3.2 amu^½ Å in mass-weighted distance, and give 0.26 eV to phonons, so the emission peaks at 1.06 eV. Of that relaxation, 0.07 eV is the correction for the cell's size, mostly for the ions' polarisation beyond it. The motion and its forces are only those within the cell. By the forces that set off that motion, the phonons' mean energy is 24 meV, and so the Huang–Rhys factor is 11. That makes the band 0.18 eV wide at half its height in the cold, and 0.28 eV at 300 K. The two states' parabolas cross 1.1 eV up, which is the classical barrier to capture without light. Any error in HSE06's gap passes into these energies. Stiff modes rule the phonons' mean energy, so the Huang–Rhys factor is a lower bound. This isn't the light of a transition within V's own d or f shells, which wasn't calculated. In our tests in GaN, this method's emission peaks were 0.15 to 0.9 eV too low.", "Where V has a partly filled d or f shell, its levels are less sure, since r²SCAN misplaces such a shell. That near the conduction-band bottom, and at so high a charge, (−1/−2) may not lie in the gap at all, given the error of the correction for the cell's size.", "With the Fermi level less than 0.19 eV below the conduction-band bottom its energy is below zero, so it would form until it had pushed the Fermi level back.", "At a charge of −3, where it isn't stable, the last carriers may be the band's own, which only so small a cell holds near the defect. The level (−1/−2) lies inside r²SCAN's own conduction band, and would leave the gap if it moved with that edge to HSE06's. Only the nearest neighbours are listed, so longer bonds may be left out."]}, "run_times": {"this_property": ["Our DFT code, r²SCAN single point, 2 runs (6 atoms): 5 s (75 k-points) and 11 s (245 k-points) on 4 vCPUs (Intel Xeon 6975P-C).", "Our DFT code, r²SCAN single point with band energies, 3 runs (6 atoms): from 4 s (5×5×5 k-mesh, bands at 4 k-points) to 8 s (75 k-points, bands at 29 k-points) on 4 vCPUs, summing to 18 s.", "Our DFT code, HSE06 single point with band energies (6 atoms, 75 k-points, bands at 8 k-points): 40 s on 16 vCPUs (AMD EPYC).", "Our DFT code, r²SCAN DFPT Γ-point phonons, permittivity and Born charges with their ground state (6 atoms, 5×5×5 k-mesh, 5×5×5 k-mesh for the density and further k-points of its own for the field's response): 64 s on 4 vCPUs (Intel Xeon 6975P-C).", "pydefect, finite-size charge corrections, 30 runs: 2 to 3 s each on 4 vCPUs (AMD EPYC), summing to 64 s.", "Its runs, timed or not, include those on the perfect crystal, and any on an element, but not those behind its hull of competing phases."]}}